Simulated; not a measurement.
{"formula": "TaNb3(PO4)6", "space_group": "R3", "property": "electronic permittivity and Born charges", "method": {"name": "HSE06 perturbation theory, with the ions held, on the structure from r²SCAN, in its magnetic order", "program": "dft", "known_error": "In our tests of HSE06 on 15 magnetic insulators, beside four in which it gave no value or didn't finish, the electronic permittivity was typically 6% from the measured one, and no crystal's mean error was much over 10%, except in two compounds of Eu, whose values were 20 and 51% too high, but no tested crystal had a moment on a 4d or 5d metal."}, "notes": ["The indices and the reflectance, at normal incidence, hold well below the gap and above the vibrations, and the polarisability is by Clausius and Mossotti's relation. A single permittivity is a mean over directions, and the single index and the reflectance follow from the mean electronic permittivity. The principal indices are listed lowest first, and the birefringence is their spread.", "Tensors have x along a and y in the plane of a and b, and a Born tensor is that of the atom at its site's listed position, with a row for each direction of the field. An element's sites are numbered in the structure's order.", "The values leave out spin–orbit coupling.", "The remaining notes are on the crystal's structure and ground state.", "r²SCAN can choose the wrong magnetic order, or give one to a crystal that really has none."], "caution": "Some of these results are doubtful; see the notes after them.", "structure": {"cell": {"a": 8.785, "c": 21.978}, "sites": [["Ta", "3a", 0, 0, -0.0007], ["Nb", "3a", 0, 0, 0.2169], ["Nb", "3a", 0, 0, 0.4982], ["Nb", "3a", 0, 0, 0.7158], ["P", "9b", -0.0011, 0.2838, 0.1084], ["P", "9b", 0.0038, 0.7177, 0.6067], ["O", "9b", 0.0235, 0.1972, 0.7659], ["O", "9b", 0.0184, 0.19, 0.0522], ["O", "9b", 0.0311, 0.8264, 0.2675], ["O", "9b", 0.0364, 0.8306, 0.5503], ["O", "9b", 0.1573, 0.6821, 0.3299], ["O", "9b", 0.1645, 0.6931, 0.6159], ["O", "9b", 0.1651, 0.4626, 0.1135], ["O", "9b", 0.16, 0.4612, 0.8318]], "relaxed_in": "r²SCAN", "starting_structure": "a guess, made by putting other elements into another crystal's structure, and relaxing or resizing it with learned potentials"}, "values": {"electronic_permittivity": 3.72, "refractive_index": 1.93, "principal_refractive_indices": [1.835, 1.835, 2.105], "birefringence": 0.27, "reflectance_below_the_gap": 0.101, "electronic_polarisability_Å3_per_formula_unit": 55.6, "electronic_permittivity_tensor": [[3.37, 0, 0], [0, 3.37, 0], [0, 0, 4.43]], "born_charges_e": [{"site": "Ta", "mean": 7.01, "tensor": [[7.19, -0.3, 0], [0.3, 7.19, 0], [0, 0, 6.66]]}, {"site": "Nb1", "mean": 5.73, "tensor": [[6.01, 0.14, 0], [-0.14, 6.01, 0], [0, 0, 5.16]]}, {"site": "Nb2", "mean": 5.86, "tensor": [[6.07, 0.47, 0], [-0.47, 6.07, 0], [0, 0, 5.44]]}, {"site": "Nb3", "mean": 7.46, "tensor": [[7.24, -0.18, 0], [0.18, 7.24, 0], [0, 0, 7.89]]}, {"site": "P1", "mean": 5.05, "tensor": [[5.02, -0.15, -0.03], [-0.03, 5.27, 0.27], [3.49, 1.56, 4.88]]}, {"site": "P2", "mean": 4.1, "tensor": [[4.8, -0.36, -0.09], [-0.06, 5.32, 0.5], [1.44, 0.74, 2.17]]}, {"site": "O1", "mean": -2.76, "tensor": [[-1.58, 1.11, 0.58], [1.09, -3.89, -1.22], [1.76, -3.53, -2.81]]}, {"site": "O2", "mean": -2.31, "tensor": [[-1.71, 0.97, 1.05], [0.83, -2.65, -1.62], [0.29, -1.4, -2.56]]}, {"site": "O3", "mean": -2.28, "tensor": [[-2.52, 1.71, -1.1], [1.18, -3.08, 0.98], [-0.76, 1.27, -1.26]]}, {"site": "O4", "mean": -1.56, "tensor": [[-1.36, 0.29, -0.46], [0.54, -2.26, 1.2], [0.16, -0.32, -1.06]]}, {"site": "O5", "mean": -1.87, "tensor": [[-3.25, 0, -2.01], [-0.1, -1.09, -0.07], [-0.05, 0.17, -1.27]]}, {"site": "O6", "mean": -2.3, "tensor": [[-4.13, 0.48, -1.28], [0.44, -1.23, 0.11], [-1.71, 0.11, -1.55]]}, {"site": "O7", "mean": -2.7, "tensor": [[-1.83, -1.0, -0.44], [-1.13, -3.85, -1.39], [-1.66, -3.06, -2.4]]}, {"site": "O8", "mean": -2.06, "tensor": [[-1.77, -0.81, -0.95], [-0.44, -1.89, -1.06], [-0.28, -1.46, -2.51]]}]}, "ground_state": {"method": "r²SCAN", "program": "dft", "energy_above_hull_meV_per_atom": 0, "magnetic_order": "ferromagnetic"}, "notes_on_the_results": {"notes": ["For one entry of the Born tensor of the site P2, PBEsol+U, on its own structure, gives 4.27 e and HSE06 gives 2.17 e. So large a difference is rare in our runs, and either calculation's Born charges may be far off, as may any figure that rests on them.", "Where the gap without exact exchange is narrow or closed, as it is here, HSE06's electronic permittivity can be far off.", "The structure's stability wasn't tested in HSE06. In PBEsol+U a vibration at Γ is imaginary, at 94i cm⁻¹.", "The remaining notes are on the crystal's structure and ground state.", "Without a U, the gap in r²SCAN of a compound with moments on an open d shell can be several times too narrow."]}, "run_times": {"this_property": ["HSE06 single point (34 atoms, 16 k-points, spin-polarised): 95 s on 16 vCPUs (Intel Xeon).", "HSE06 DFPT permittivity and Born charges with their ground state (34 atoms, 16 k-points, further k-points of its own for the field's response, spin-polarised): 16 min on 32 vCPUs (Intel Xeon).", "Together these used 8.8 vCPU-hours."]}}